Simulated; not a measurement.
{"material": "Fm-3m Th(100) on I4/mcm Mo₅Si₃(100)", "family": "joints between two conductors", "design": {"substrate": "Mo5Si3", "film": "Th", "fit": 1}, "method": "One abrupt interface between two stoichiometric slabs in vacuum, at 0 K, with the film strained to the substrate. Indices are on the axes of each space group's standard setting. Each crystal was relaxed beforehand in r²SCAN+rVV10 in VASP. The learned potential PET-MAD ranked its faces and endings, and with D3 chose the arrangement, and but for magnetic metals and some other magnets set the film's thinning and inner displacements and each slab's far face, which DFT holds as they are. r²SCAN+rVV10 in our DFT code (PAW, 480 eV, dipole correction) relaxed up to 6 Å on each side of the interface, and the same atoms of each slab alone, for up to three pairs of endings. The values are those of the pair with the highest work of separation less the cost of its two cuts, which is the potential's less what the bare slabs gain in DFT.", "check_against_measurements": {"summary": "The works were compared with published values for 30 pairs. The 6 pairs of solid elements, whose values rest on estimated surface energies, were 0.27 J/m² off (root mean square), but the 24 of a metal on a carbide, nitride or boride, mostly measured as liquid drops and then raised by 28% (the median by which the solid metals' calculated surface energies exceed their liquids' measured surface tensions), were 1.3 J/m² too high on average, and their differences hardly beat predicting none (1.15 against 1.26 J/m²). The work functions of 41 faces, nearly all of elements, were 0.31 eV off, and 0.11 eV too low on average. Works between other compounds, and the distance, are unchecked. About a fifth of the library was added after this comparison: most of its magnets, ordered alloys and semimetals, every crystal of over 24 atoms, and those with Pr, Nd or a noble gas.", "properties": {"work of separation": {"bar": "missed, with an error in a change of 1.18 J/m², against a bar of 0.45 and 1.44 for predicting no change", "least_change_taken_as_resolved": "1.45 J/m²"}, "contact potential": {"bar": "missed, with an error in a change of 0.41 eV, against a bar of 0.30 and 0.82 for predicting no change", "least_change_taken_as_resolved": "0.45 eV"}}}, "warnings": ["Nothing tests how far the two crystals would react in time, or whether this interface could be grown. Other faces, endings or oxygen contents can give very different values."], "substrate": {"formula": "Mo5Si3", "space_group": "I4/mcm", "lattice_lengths_A": [9.634, 9.634, 4.892], "face": "(100)", "cells_in_the_ending": 1, "outer_planes_before_relaxing": "Mo₂, Mo₂Si₂ at 0.7 Å, Mo₂ at 1.5 Å, Si₂ at 2.4 Å", "on_the_relaxed_bare_face": "each element's outermost atom lies at a depth of 0.0 Å for Mo and 0.2 Å for Si", "bare_work_function_eV": 4.33}, "film": {"formula": "Th", "space_group": "Fm-3m", "lattice_lengths_A": [5.022, 5.022, 5.022], "face": "(100)", "cells_in_the_ending": 1, "outer_planes_before_relaxing": "Th, Th at 2.5 Å", "note": "The lattice lengths are the unstrained crystal's, and the bare levels the strained film's.", "bare_work_function_eV": 3.67}, "fit": "4 cells of Th(100) on 1 of Mo₅Si₃(100), with [001] along [001], in 47.1 Å² and 68 atoms; the film is strained by −2.6% and −4.1% in the plane and +7.2% along its normal", "values": {"work_of_separation_J_per_m2": 3.5, "shortest_distance_across_A": 2.76, "contact_potential_eV": -0.65}, "standard_errors": {}, "definitions": {"work_of_separation_J_per_m2": "The energy to part the interface into two relaxed slabs, with the film still strained.", "shortest_distance_across_A": "The shortest distance between an atom of the substrate and one of the film.", "contact_potential_eV": "The film's work function less the substrate's, on the bare faces that join."}, "search": ["the learned potential PET-MAD, with D3's dispersion, relaxed 30 placings of 3 pairs of endings, and has a work of separation of 3.68 J/m² for this one", "Mo₅Si₃ ends, before relaxing and in one cell of its face, in Mo₂, Mo₂Si₂ at 0.7 Å, Mo₂ at 1.5 Å, Si₂ at 2.4 Å"], "other_endings": ["in the same DFT with Mo₅Si₃ ending in Mo₂, Si₂ at 1.0 Å, Mo₂ at 1.9 Å, Mo₂Si₂ at 2.7 Å, which ranks 0.27 J/m² behind: contact potential −0.50 eV and work of separation 3.00 J/m², with a bare work function of 4.18 eV for Mo₅Si₃ and Th–Mo nearest across (its joined cell's furthest atom, of Th, moved 0.61 Å)", "in the same DFT with Mo₅Si₃ ending in Si₂, Mo₂ at 0.5 Å, Mo₂ at 1.0 Å, Si₂ at 1.6 Å, which ranks 0.42 J/m² behind: contact potential −0.93 eV and work of separation 3.10 J/m², with a bare work function of 4.60 eV for Mo₅Si₃ and Th–Mo nearest across (its joined cell's furthest atom, of Th, moved 1.21 Å; less sure, for a rearranged joined cell)"], "bonding": "shortest distance across 2.76 Å (Th–Mo, the film's atom first); contacts within 1.17 times their covalent radii and 0.7 Å of both atoms' shortest: Th–Mo 25.5 per nm² at 2.76–3.41 Å, Th–Si 8.5 per nm² at 3.08–3.09 Å", "structure": {"cell_A": [[4.892, 0.0, 0.0], [0.0, 9.634, 0.0], [0.0, 0.0, 40.32]], "symbols": "Si Si Mo Mo Mo Mo Si Si Mo Mo Mo Mo Si Si Mo Mo Si Si Mo Mo Mo Mo Si Si Mo Mo Mo Mo Si Si Mo Mo Si Si Mo Mo Mo Mo Si Si Mo Mo Mo Mo Si Si Mo Mo Th Th Th Th Th Th Th Th Th Th Th Th Th Th Th Th Th Th Th Th", "substrate_atoms": 48, "positions_from_the_learned_potential_A": [[2.43, 1.57, 7.29], [0.0, 8.07, 7.29], [2.45, 4.0, 7.99], [0.0, 5.63, 7.99], [4.89, 0.71, 8.39], [2.45, 8.92, 8.39], [0.01, 3.2, 8.77], [2.45, 6.43, 8.77], [0.0, 7.47, 9.76], [2.45, 2.17, 9.76], [3.67, 4.82, 10.47], [1.22, 4.82, 10.47], [3.67, 0.0, 10.5], [1.22, 0.0, 10.5], [0.0, 2.19, 11.2], [2.45, 7.45, 11.2], [0.0, 6.43, 12.1], [2.45, 3.2, 12.1], [0.0, 8.89, 12.62], [2.45, 0.74, 12.62], [2.45, 5.56, 13.13], [4.89, 4.08, 13.13], [2.45, 8.02, 13.67], [4.89, 1.61, 13.67], [2.45, 2.66, 14.54], [4.89, 6.97, 14.54], [1.22, 0.0, 15.28], [3.67, 0.0, 15.28], [1.22, 4.82, 15.28], [3.67, 4.82, 15.28], [2.46, 6.97, 16.02], [0.01, 2.66, 16.02], [2.45, 1.61, 16.89], [0.0, 8.02, 16.89], [2.45, 4.07, 17.43], [0.0, 5.56, 17.43], [0.0, 0.74, 17.94], [2.44, 8.89, 17.94], [0.01, 3.22, 18.47], [2.45, 6.42, 18.47], [0.0, 7.42, 19.31], [2.45, 2.2, 19.3], [3.67, 4.81, 20.1], [1.23, 4.81, 20.11], [3.67, 0.0, 20.11], [1.23, 9.63, 20.11], [0.01, 2.1, 20.72], [2.45, 7.54, 20.74], [2.45, 1.23, 33.03], [0.02, 1.23, 30.56], [2.46, 1.23, 27.92], [0.01, 1.17, 25.26], [2.46, 1.41, 22.56], [2.45, 6.05, 33.03], [0.02, 6.05, 30.56], [2.46, 6.04, 27.92], [4.89, 6.11, 25.46], [2.46, 5.84, 22.94], [0.0, 3.64, 33.03], [2.46, 3.64, 30.56], [0.02, 3.64, 27.92], [2.47, 3.59, 25.49], [0.02, 3.81, 23.04], [0.0, 8.46, 33.03], [2.46, 8.45, 30.56], [0.02, 8.45, 27.92], [2.45, 8.51, 25.22], [0.01, 8.27, 22.58]], "relaxed_positions_A": [[2.43, 1.57, 7.29], [0.0, 8.07, 7.29], [2.45, 4.0, 7.99], [0.0, 5.63, 7.99], [4.89, 0.71, 8.39], [2.45, 8.92, 8.39], [0.01, 3.2, 8.77], [2.45, 6.43, 8.77], [0.0, 7.47, 9.76], [2.45, 2.17, 9.76], [3.67, 4.82, 10.47], [1.22, 4.82, 10.47], [3.67, 0.0, 10.5], [1.22, 0.0, 10.5], [0.0, 2.19, 11.2], [2.45, 7.45, 11.2], [0.0, 6.43, 12.1], [2.45, 3.2, 12.1], [0.0, 8.89, 12.62], [2.45, 0.74, 12.62], [2.45, 5.56, 13.13], [4.89, 4.08, 13.13], [2.45, 8.02, 13.67], [4.89, 1.61, 13.67], [2.45, 2.66, 14.54], [4.89, 6.97, 14.54], [1.22, 0.0, 15.28], [3.67, 0.0, 15.28], [1.22, 4.82, 15.28], [3.67, 4.82, 15.28], [2.45, 6.97, 16.03], [0.0, 2.67, 16.03], [2.45, 1.6, 16.89], [0.0, 8.03, 16.89], [2.45, 4.08, 17.44], [0.0, 5.56, 17.44], [0.0, 0.76, 17.94], [2.45, 8.87, 17.94], [0.0, 3.23, 18.5], [2.45, 6.4, 18.5], [0.0, 7.4, 19.31], [2.45, 2.23, 19.31], [3.67, 4.82, 20.13], [1.22, 4.82, 20.13], [3.67, 0.0, 20.11], [1.22, 9.63, 20.11], [0.0, 2.08, 20.76], [2.45, 7.55, 20.76], [2.44, 1.22, 33.12], [0.01, 1.21, 30.64], [2.45, 1.21, 28.0], [0.0, 1.19, 25.41], [2.45, 1.35, 22.6], [2.44, 6.03, 33.12], [0.01, 6.03, 30.64], [2.45, 6.03, 28.0], [4.89, 6.06, 25.47], [2.45, 5.88, 22.96], [-0.01, 3.62, 33.12], [2.45, 3.62, 30.64], [0.01, 3.62, 28.0], [2.45, 3.59, 25.48], [0.0, 3.76, 22.98], [-0.01, 8.44, 33.12], [2.45, 8.44, 30.64], [0.01, 8.43, 28.0], [2.45, 8.46, 25.41], [0.0, 8.3, 22.61]], "largest_force_eV_per_A": 0.077}, "run_times": ["structure search with the learned potential PET-MAD and D3 (68 atoms): 128 s on 16 vCPUs (AMD EPYC).", "r²SCAN+rVV10 relaxation of a slab in our DFT code, 6 runs (48 to 68 atoms): 86 to 693 s each on 16 vCPUs (Intel Xeon).", "r²SCAN+rVV10 single point of a slab in our DFT code, 6 runs (48 to 68 atoms): 58 to 234 s each on 16 vCPUs (AMD EPYC, Intel Xeon).", "r²SCAN+rVV10 relaxation of a slab in our DFT code (20 atoms): 230 s on 16 vCPUs (Intel Xeon).", "r²SCAN+rVV10 single point of a slab in our DFT code (20 atoms): 126 s on 16 vCPUs (Intel Xeon)."]}